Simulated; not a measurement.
{"formula": "Ti2Fe3Al", "space_group": "P6_3/mmc", "property": "relaxed structure and formation energy", "method": {"name": "r²SCAN", "program": "dft", "known_error": "On magnetic metals in our tests, it missed measured formation enthalpies by 0.08 eV per atom and volumes by 2% on average. Its competing phases and elements may have used any of our builds. Put on one zero, their energies agreed within 0.13 meV per atom in nine of ten, but about one magnetic run in fifty ended in another state."}, "notes": ["A learned potential took the relaxation's first steps, and DFT finished it. No distortion of lower symmetry was looked for, except any that an order of spins or orbitals brings, so the crystal may be unstable against one.", "The hull is built from a list of measured and predicted phases of these elements, in the same method. Most of those were relaxed by a learned potential and then loosely by DFT, which in a few left the potential's cell as it was.", "In our tests the cohesive energies of 22 transition metals missed by 0.4 eV per atom on average, and a compound carries its elements' errors in proportion.", "The states at the Fermi level are averaged over about 0.1 eV.", "The formation energy is relative to ω-Ti (lower in r²SCAN than its usual form), ferromagnetic bcc Fe and fcc Al.", "Our list of phases has no other structure of this formula, so none was compared.", "r²SCAN puts the magnetic metals Cr, Fe and Co too low in energy beside many of their compounds, so one that has been made can seem unstable, most of all where that element is among its competing phases. In our tests, the formation energies of CoSb, Co₂P, Zr₂Co, HfCo₂, FeGe, FeSi and Cr₃Si lay about 0.1 to 0.2 eV per atom above measured ones, but those of Pt's alloys with Cr or Fe (CrPt₃, FePt, FePt₃ and Fe₃Pt) lay about as far below.", "r²SCAN can give a metal moments that are too large, or that the real one lacks, and can choose the wrong order."], "values": {"formation_energy_eV_per_atom": -0.31, "energy_above_hull_meV_per_atom": 0, "cohesive_energy_eV_per_atom": 4.8, "band_gap_eV": 0.0, "states_at_fermi_level_per_eV_per_atom": 0.44, "unenhanced_sommerfeld_coefficient_mJ_per_K2_per_mol_of_atoms": 1.05, "density_g_per_cm3": 5.94, "volume_Å3_per_atom": 13.52, "magnetic_order": "ferrimagnetic", "kind_of_order_is_decided_in_this_method": true, "net_moment_μB_per_formula_unit": 3.53, "dimensions_of_bonding": 3, "is_polar": false, "nearest_neighbours_Å": {"Fe–Fe": 2.35, "Fe–Al": 2.46, "Ti–Fe": 2.84}, "neighbours": {"Ti": "9 Fe (6 at 2.84 and 3 at 2.86 Å), 3 Al at 2.84 Å and 4 Ti (1 at 2.95 and 3 at 2.98 Å)", "Fe": "4 Fe (2 at 2.35 and 2 at 2.50 Å), 2 Al at 2.46 Å and 6 Ti (4 at 2.84 and 2 at 2.86 Å) [icosahedron]", "Al": "6 Fe at 2.46 Å and 6 Ti at 2.84 Å [icosahedron]"}, "shortest_distances_of_other_pairs_Å": {"Al–Al": 4.0}, "lowest_mixture_of_other_formulas": [{"formula": "TiFe2", "space_group": "Fd-3m", "share_of_atoms": 0.75, "formation_energy_eV_per_atom": -0.218, "structure_is_by_analogy": true}, {"formula": "TiAl2", "space_group": "I4_1/amd", "share_of_atoms": 0.25, "formation_energy_eV_per_atom": -0.471, "structure_is_from": "the Materials Project"}], "energy_above_that_mixture_meV_per_atom": -29}, "structure": {"cell": {"a": 4.842, "c": 7.991}, "sites": [["Ti", "4f", "1/3", "2/3", 0.0652], ["Fe", "6h", 0.8281, 0.6562, 0.25], ["Al", "2a", 0, 0, 0]], "relaxed_in": "r²SCAN", "before_relaxation": {"source": "a guess, made by putting other elements into another crystal's structure, and relaxing or resizing it with learned potentials", "space_group": "P6_3/mmc", "cell": {"a": 4.872, "c": 7.952}, "sites": [["Ti", "4f", "1/3", "2/3", 0.0648], ["Fe", "6h", 0.8285, 0.657, 0.25], ["Al", "2a", 0, 0, 0]]}}, "notes_on_the_results": {"notes": ["The TiFe₂ in the mixture lies 7 meV per atom below a measured form, which is in space group P6_3/mmc (COD 1539904).", "The relaxed crystal is itself among the listed phases, one built by analogy with a form of Zr₂Fe₃Al."]}, "run_times": {"relaxation_and_ground_state": ["The learned potential PET-OMat, first guess at the structure, which DFT may not use (12 atoms): 11 s on 4 vCPUs (AMD EPYC).", "r²SCAN single point, 3 runs (12 atoms, spin-polarised): from 24 s (75 k-points) to 58 s (320 k-points, light settings) on 4 vCPUs (Intel Xeon), summing to 1.9 min.", "r²SCAN relaxation, 2 runs (12 atoms, 320 k-points, spin-polarised): 19 s (6 steps) and 68 s (7 steps) on 16 vCPUs (Intel Xeon).", "r²SCAN single point, 18 runs (12 atoms, light settings): from 9 s (320 k-points) to 52 s (320 k-points, spin-polarised) on 4 vCPUs (Intel Xeon), summing to 9.1 min.", "r²SCAN single point, 52 runs (spin-polarised): from 6 s to 2.4 min (both of those: 12 atoms, 320 k-points, light settings) on 16 vCPUs, summing to 37 min.", "r²SCAN single point with band energies (12 atoms, 700 k-points, bands at 138 k-points, spin-polarised): 27 s on 16 vCPUs (Intel Xeon).", "Together these used 11 vCPU-hours."]}}